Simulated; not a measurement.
{"formula": "ZnS", "space_group": "F-43m", "property": "a dopant's or impurity's charge states, levels and formation energy", "of": {"defect": "Sb on Zn's site"}, "series": ["Guests on Zn's site in ZnS (F-43m)", "Sb on Zn's site in different crystals"], "results": {"r²SCAN": {"method": {"name": "r²SCAN supercell at one k-point, searched from several starting structures in PBEsol, corrected for its size, and set against HSE06's band edges, with the energies of the states that are stable or nearly so from a larger supercell of 128 atoms", "program": "VASP 6.6.1 for the supercells and the alignment of the band edges, and our DFT code for the host's permittivities, gap in HSE06 and competing phases, with our own scripts for the search, the relaxations and the size correction", "known_error": "As it's run here, against 16 measured levels of s and p elements on a site (12 in Si or Ge), this method was 0.09 eV off on average, or 7% of the gap (34% at worst), where guessing mid-gap is 31% off. That passed our mark. It gave no value for 2 more. The tests of the method as it's run here weren't blind: the calculation, and our rules for which values count, were refined after results on those cases had been seen, though nothing was fitted to them. Formation energies were checked only for 8 interstitial 3d metals in Si, and were 0.43 eV (16%) from measured ones on average, and mostly too low.", "formation_energies": "They are VASP's, all raised by 0.03 eV, which is our DFT code's difference from it on single points at a charge of +1, each with its own elements. That is because VASP's PAW files here are lighter."}, "values": {"host_band_gap_in_HSE06_eV": 3.38, "stable_charges": [3, 2, 1, 0, -1], "further_charges_may_be_stable": true, "transition_levels": [{"charges": "+3/+2", "above_valence_band_eV": 0.1, "below_conduction_band_eV": 3.28}, {"charges": "+2/+1", "above_valence_band_eV": 0.54, "below_conduction_band_eV": 2.83}, {"charges": "+1/0", "above_valence_band_eV": 2.2, "below_conduction_band_eV": 1.18}, {"charges": "0/-1", "above_valence_band_eV": 2.97, "below_conduction_band_eV": 0.4}], "formation_energy_with_fermi_level_at_valence_band_top_eV": {"+3": -0.34, "+2": -0.25, "+1": 0.3, "0": 2.5, "-1": 5.47, "-2": 9.01}, "formation_energy_with_fermi_level_in_mid_gap_eV": 1.98, "growth_for_these_energies": {"favours_the_defect": "most", "chemical_potentials_from_elements_at_0_K_eV": {"Sb": 0.0, "Zn": -1.46}, "in_equilibrium_with": ["elemental Sb", "solid Sb₂S₃ from the Materials Project"]}, "unpaired_electrons": {"+3": 0, "+2": 1, "+1": 0, "0": 1, "-1": 0}, "capture_of_a_carrier": {"charge_before": 0, "captures": "hole", "zero_phonon_line_eV": 2.2, "relaxation_energy_eV": 0.61, "mean_phonon_energy_meV": 23, "huang_rhys_factor": 26.4, "classical_barrier_to_nonradiative_capture_eV": 1.05, "emission_peak_if_radiative_eV": 1.6, "emission_width_at_300_K_eV": 0.43}}, "bader_charges": {"method": "Bader's partition of r²SCAN's density in our DFT code, on VASP's structures and spins, in units of e. They are usually much smaller than formal charges.", "by_the_cell's_charge": {"+3": {"guest": 1.7, "atom_that_it_replaces": 0.97, "nearest_neighbours": [{"element": "S", "count": 4, "mean_charge": -0.78, "in_the_perfect_crystal": -0.97}]}, "+2": {"guest": 1.42, "atom_that_it_replaces": 0.97, "nearest_neighbours": [{"element": "S", "count": 4, "mean_charge": -0.83, "in_the_perfect_crystal": -0.97}]}, "+1": {"guest": 1.26, "atom_that_it_replaces": 0.97, "nearest_neighbours": [{"element": "S", "count": 4, "mean_charge": -0.92, "in_the_perfect_crystal": -0.97}]}, "0": {"guest": 0.87, "atom_that_it_replaces": 0.97, "nearest_neighbours": [{"element": "S", "count": 4, "mean_charge": -0.95, "in_the_perfect_crystal": -0.97}]}, "−1": {"guest": 0.55, "atom_that_it_replaces": 0.97, "nearest_neighbours": [{"element": "Zn", "count": 1, "mean_charge": 0.87, "in_the_perfect_crystal": 0.97}, {"element": "S", "count": 3, "mean_charge": -0.97, "in_the_perfect_crystal": -0.97}]}}}, "second_code": {"method": "Our DFT code repeated the stable states in r²SCAN as single points on VASP's structures and spins, with its own PAW files and its own energies of the elements. It then searched each for a lower electronic state, with the spin free and the atoms held. The structures, the band edges, any change in a larger supercell and any hydrogen-like estimate are taken from the first calculation, so those aren't checked.", "levels_above_valence_band": {"(+3/+2)": {"VASP_eV": 0.1, "dft_eV": 0.12, "difference_as_percent_of_the_gap": 0.7}, "(+2/+1)": {"VASP_eV": 0.54, "dft_eV": 0.56, "difference_as_percent_of_the_gap": 0.5}, "(+1/0)": {"VASP_eV": 2.2, "dft_eV": 2.21, "difference_as_percent_of_the_gap": 0.1}, "(0/−1)": {"VASP_eV": 2.97, "dft_eV": 2.97, "difference_as_percent_of_the_gap": -0.1}}, "formation_energy_from_the_elements_in_mid_gap": {"VASP_eV": 3.42, "dft_eV": 3.45, "difference_as_percent": 0.8}, "search_by_charge": {"+3": "It found no state more than 0.05 eV lower.", "+2": "It found no state more than 0.05 eV lower.", "+1": "It found no state more than 0.05 eV lower.", "0": "It found no state more than 0.05 eV lower.", "−1": "It found no state more than 0.05 eV lower."}}, "g0w0": {"method": "Our DFT code ran G₀W₀ from r²SCAN, without spin–orbit coupling, on the host's own cell, with a k-mesh of 4×4×4, and on the defect's closed shells, with the supercell's 54 sites and one k-point. A closed shell's quasiparticle gives the level with the atoms held, and our own code corrects that for the cell's size, taking its charge as a point. VASP's energy of the relaxation that follows is added where an electron leaves, and subtracted where one arrives. A level that takes several electrons at once is the mean of its steps. These levels weren't converged in the cell's size or checked against measurements, and a d or f level can depend strongly on the functional from which G₀W₀ starts.", "host's_gap_eV": 3.76, "levels": {"(+3/+2)": {"r²SCAN's_level_as_percent_of_HSE06's_gap": 3, "G₀W₀'s_level_above_its_valence_band_eV": 0.32, "as_percent_of_its_gap": 9, "steps": [{"from_charge": 3, "to_charge": 2, "G₀W₀'s_level_with_the_atoms_held_eV": 1.05, "r²SCAN's_relaxation_energy_eV": 0.72}]}, "(+2/+1)": {"r²SCAN's_level_as_percent_of_HSE06's_gap": 16, "G₀W₀'s_level_above_its_valence_band_eV": 0.72, "as_percent_of_its_gap": 19, "steps": [{"from_charge": 1, "to_charge": 2, "G₀W₀'s_level_with_the_atoms_held_eV": 0.28, "r²SCAN's_relaxation_energy_eV": 0.45}]}, "(+1/0)": {"r²SCAN's_level_as_percent_of_HSE06's_gap": 65, "G₀W₀'s_level_above_its_valence_band_eV": 2.47, "as_percent_of_its_gap": 66, "steps": [{"from_charge": 1, "to_charge": 0, "G₀W₀'s_level_with_the_atoms_held_eV": 3.35, "r²SCAN's_relaxation_energy_eV": 0.82, "change_in_a_larger_supercell_eV": -0.05}]}, "(0/−1)": {"r²SCAN's_level_as_percent_of_HSE06's_gap": 88, "G₀W₀'s_level_above_its_valence_band_eV": 3.24, "as_percent_of_its_gap": 86, "steps": [{"from_charge": -1, "to_charge": 0, "G₀W₀'s_level_with_the_atoms_held_eV": 2.53, "r²SCAN's_relaxation_energy_eV": 0.7, "change_in_a_larger_supercell_eV": 0.01}]}}}}, "HSE06": {"method": {"name": "HSE06 supercell at one k-point, with the atoms relaxed from where r²SCAN left them after a search in PBEsol, and also from where the other hybrid did, and corrected for its size, with r²SCAN's changes of energy in a larger supercell of 128 atoms", "program": "Our DFT code, after the semilocal runs in VASP 6.6.1, with our own scripts for the search, the relaxations and the size correction", "known_error": "As it's run here, against 18 measured levels of s and p elements on a site (13 in Si or Ge), this method was 0.08 eV off on average, or 9% of the gap (36% at worst), and mostly too high, where guessing mid-gap is 32% off. That passed our mark. The tests of the method as it's run here weren't blind: the calculation, and our rules for which values count, were refined after results on those cases had been seen, though nothing was fitted to them."}, "values": {"host_band_gap_eV": 3.38, "stable_charges": [3, 2, 1, 0, -1], "further_charges_may_be_stable": true, "transition_levels": [{"charges": "+3/+2", "above_valence_band_eV": 0.22, "below_conduction_band_eV": 3.16}, {"charges": "+2/+1", "above_valence_band_eV": 0.55, "below_conduction_band_eV": 2.83}, {"charges": "+1/0", "above_valence_band_eV": 2.24, "below_conduction_band_eV": 1.14}, {"charges": "0/-1", "above_valence_band_eV": 2.94, "below_conduction_band_eV": 0.44}], "capture_of_a_carrier": {"charge_before": 0, "captures": "hole", "zero_phonon_line_eV": 2.24, "relaxation_energy_eV": 0.65, "mean_phonon_energy_meV": 24, "huang_rhys_factor": 26.8, "classical_barrier_to_nonradiative_capture_eV": 0.98, "emission_peak_if_radiative_eV": 1.59, "emission_width_at_300_K_eV": 0.45}}}, "DD-RSH-CAM": {"method": {"name": "DD-RSH-CAM supercell at one k-point, with the atoms relaxed from where r²SCAN left them after a search in PBEsol, and also from where the other hybrid did, and corrected for its size, with r²SCAN's changes of energy in a larger supercell of 128 atoms", "program": "Our DFT code, after the semilocal runs in VASP 6.6.1, with our own scripts for the search, the relaxations and the size correction", "known_error": "As it's run here, against 16 measured levels of s and p elements on a site (13 in Si or Ge), this method was 0.10 eV off on average, or 10% of the gap (42% at worst), and mostly too high, where guessing mid-gap is 31% off. That passed our mark. It gave no value for 2 more. The tests of the method as it's run here weren't blind: the calculation, and our rules for which values count, were refined after results on those cases had been seen, though nothing was fitted to them."}, "values": {"host_band_gap_eV": 4.09, "stable_charges": [3, 2, 1, 0, -1, -2], "further_charges_may_be_stable": true, "transition_levels": [{"charges": "+3/+2", "above_valence_band_eV": 0.7, "below_conduction_band_eV": 3.39}, {"charges": "+2/+1", "above_valence_band_eV": 0.97, "below_conduction_band_eV": 3.12}, {"charges": "+1/0", "above_valence_band_eV": 2.71, "below_conduction_band_eV": 1.39}, {"charges": "0/-1", "above_valence_band_eV": 3.37, "below_conduction_band_eV": 0.73}, {"charges": "-1/-2", "above_valence_band_eV": 4.09, "below_conduction_band_eV": 0.0}], "capture_of_a_carrier": {"charge_before": 0, "captures": "hole", "zero_phonon_line_eV": 2.71, "relaxation_energy_eV": 0.67, "mean_phonon_energy_meV": 25, "huang_rhys_factor": 26.7, "classical_barrier_to_nonradiative_capture_eV": 1.55, "emission_peak_if_radiative_eV": 2.04, "emission_width_at_300_K_eV": 0.45}}}}, "agreement": "The functionals r²SCAN, HSE06 and DD-RSH-CAM agree that this defect can turn positive (a donor level) or negative (an acceptor level), but not on its charges: in r²SCAN and HSE06 it is stable at a charge of +3, +2, +1, 0 and −1; in DD-RSH-CAM at +3, +2, +1, 0, −1 and −2. A level counts here however deep it is, and needn't dope the crystal. Further charges may be stable in each. Of the levels that can be compared, (+3/+2) differs most: r²SCAN, HSE06 and DD-RSH-CAM put it 3%, 7% and 17% of the way up their gaps, and differ by 14% of the gap. These results aren't independent: the hybrids start from r²SCAN's structures and spins, or from each other's, and try no other charge, and r²SCAN takes HSE06's band edges.", "formation_energy_from_the_elements_in_mid_gap": {"about": "The guest comes from its element at 0 K, and any atom that it replaces returns to its own, so no compound limits their chemical potentials. The Fermi level is in the middle of HSE06's gap, and each method has its own lowest charge there. The elements have r²SCAN's structures and magnetic orders in each method, but for weak moments and moves worth under 0.05 eV, and any change that r²SCAN found in a larger supercell is added in each. Unless it's noted otherwise, the r²SCAN and rev-vdW-DF2 values are VASP's, shifted by our DFT code's difference from it on single points in r²SCAN. The HSE06 value comes from the same code and supercells as its levels, with no dispersion forces. The rev-vdW-DF2 value comes from single points in VASP on r²SCAN's structures and spins, at each charge within 0.5 eV of the lowest in r²SCAN. HSE06's and rev-vdW-DF2's formation energies haven't been checked against measurements.", "r²SCAN": {"program": "VASP, shifted towards our DFT code", "charge": 1, "energy_eV": 3.45}, "HSE06": {"program": "our DFT code", "charge": 1, "energy_eV": 3.6, "by_charge_with_fermi_level_at_valence_band_top_eV": {"+3": 1.14, "+2": 1.36, "+1": 1.91, "0": 4.15, "−1": 7.09}}, "rev-vdW-DF2": {"program": "VASP, shifted towards our DFT code", "charge": 1, "energy_eV": 3.07}, "agreement": {"on_the_sign": "they agree", "spread_eV": 0.53, "spread_as_percent_of_the_mean_size": 16}}, "explaining_quantities": {"about": "These are for the first supercell, and the charges that came out stable, except those whose energy is only an estimate. Each functional relaxes from the last one's structure, and stops once it's predicted to gain under 8 meV more (16 in r²SCAN, after its first step), so distances may be a few hundredths of an Å off its own minimum, or still the last one's. One k-point can split bonds that should be equal, by as much as 6% for a soft centre in a narrow gap, and so a splitting of that size doesn't show a real distortion. A guest's move off its site may be false too. Orbitals are Kohn–Sham ones at the supercell's one k-point, which misses the band edges, and count from that functional's own valence-band top with no correction for the cell's charge, so they aren't transition levels. The nearest atoms needn't all be bonded.", "host_band_edges_on_r²SCAN's_structure_with_the_mean_potentials_aligned": {"r²SCAN": {"valence_band_top_eV": 0.0, "conduction_band_bottom_eV": 2.7}, "HSE06": {"valence_band_top_eV": -0.45, "conduction_band_bottom_eV": 2.92}}, "host_static_permittivity_in_r²SCAN_principal_values": [8.5, 8.5, 8.5], "r²SCAN": {"moments_and_shares": "within VASP's atomic spheres", "nearest_atoms_of_the_replaced_atom_Å": {"S": [2.33, 2.33, 2.34, 2.34]}, "by_charge": {"+3": {"nearest_atoms_Å": {"S": [2.37, 2.37, 2.37, 2.37]}, "guest_off_its_site_Å": 0.03, "largest_move_of_a_host_atom_Å": 0.18, "the_cell's_moment_μB": 0, "highest_filled_orbital": {"eV": -0.2, "percent_on_the_guest": 0}, "lowest_empty_orbital": {"eV": 0.98, "percent_on_the_guest": 26}}, "+2": {"nearest_atoms_Å": {"S": [2.49, 2.49, 2.51, 2.51]}, "guest_off_its_site_Å": 0.03, "largest_move_of_a_host_atom_Å": 0.18, "the_cell's_moment_μB": 1, "moment_on_the_guest_μB": 0.12, "highest_filled_orbital": {"eV": 0.29, "percent_on_the_guest": 22}, "lowest_empty_orbital": {"eV": 0.9, "percent_on_the_guest": 23}}, "+1": {"no_atom_moved_in_this_functional": true, "nearest_atoms_Å": {"S": [2.57, 2.57, 2.62, 2.62]}, "guest_off_its_site_Å": 0.26, "largest_move_of_a_host_atom_Å": 0.4, "the_cell's_moment_μB": 0, "highest_filled_orbital": {"eV": 0.46, "percent_on_the_guest": 20}, "lowest_empty_orbital": {"eV": 2.57, "percent_on_the_guest": 45}}, "0": {"no_atom_moved_in_this_functional": true, "nearest_atoms_Å": {"S": [2.58, 2.6, 2.6, 3.01]}, "guest_off_its_site_Å": 0.79, "largest_move_of_a_host_atom_Å": 0.49, "the_cell's_moment_μB": 1, "moment_on_the_guest_μB": 0.3, "highest_filled_orbital": {"eV": 1.71, "percent_on_the_guest": 45}, "lowest_empty_orbital": {"eV": 2.66, "percent_on_the_guest": 47}}, "-1": {"nearest_atoms_Å": {"S": [2.6, 2.61, 2.63, 3.21], "Zn": [2.71]}, "guest_off_its_site_Å": 0.94, "largest_move_of_a_host_atom_Å": 0.86, "the_cell's_moment_μB": 0, "highest_filled_orbital": {"eV": 1.9, "percent_on_the_guest": 40}, "lowest_empty_orbital": {"eV": 3.05, "percent_on_the_guest": 42}}}}, "HSE06": {"moments_and_shares": "Hirshfeld's and Voronoi's, in our DFT code", "nearest_atoms_of_the_replaced_atom_Å": {"S": [2.33, 2.33, 2.34, 2.34]}, "by_charge": {"+3": {"nearest_atoms_Å": {"S": [2.37, 2.37, 2.37, 2.38]}, "guest_off_its_site_Å": 0.0, "largest_move_of_a_host_atom_Å": 0.19, "the_cell's_moment_μB": 0, "highest_filled_orbital": {"eV": -0.24, "percent_on_the_guest": 0}, "lowest_empty_orbital": {"eV": 1.74, "percent_on_the_guest": 21}}, "+2": {"nearest_atoms_Å": {"S": [2.47, 2.48, 2.5, 2.5]}, "guest_off_its_site_Å": 0.03, "largest_move_of_a_host_atom_Å": 0.18, "the_cell's_moment_μB": 1, "moment_on_the_guest_μB": 0.15, "highest_filled_orbital": {"eV": 0.6, "percent_on_the_guest": 19}, "lowest_empty_orbital": {"eV": 1.65, "percent_on_the_guest": 19}}, "+1": {"nearest_atoms_Å": {"S": [2.53, 2.54, 2.6, 2.61]}, "guest_off_its_site_Å": 0.33, "largest_move_of_a_host_atom_Å": 0.41, "the_cell's_moment_μB": 0, "highest_filled_orbital": {"eV": 0.66, "percent_on_the_guest": 18}, "lowest_empty_orbital": {"eV": 3.29, "percent_on_the_guest": 39}}, "0": {"nearest_atoms_Å": {"S": [2.56, 2.59, 2.59, 3.01]}, "guest_off_its_site_Å": 0.79, "largest_move_of_a_host_atom_Å": 0.47, "the_cell's_moment_μB": 1, "moment_on_the_guest_μB": 0.52, "highest_filled_orbital": {"eV": 1.9, "percent_on_the_guest": 44}, "lowest_empty_orbital": {"eV": 3.29, "percent_on_the_guest": 44}}, "-1": {"nearest_atoms_Å": {"S": [2.59, 2.62, 2.63, 3.18], "Zn": [2.73]}, "guest_off_its_site_Å": 0.93, "largest_move_of_a_host_atom_Å": 0.86, "the_cell's_moment_μB": 0, "highest_filled_orbital": {"eV": 2.09, "percent_on_the_guest": 41}, "lowest_empty_orbital": {"eV": 3.8, "percent_on_the_guest": 38}}}}, "DD-RSH-CAM": {"moments_and_shares": "Hirshfeld's and Voronoi's, in our DFT code", "nearest_atoms_of_the_replaced_atom_Å": {"S": [2.33, 2.33, 2.34, 2.34]}, "by_charge": {"+3": {"nearest_atoms_Å": {"S": [2.36, 2.36, 2.36, 2.36]}, "guest_off_its_site_Å": 0.02, "largest_move_of_a_host_atom_Å": 0.17, "the_cell's_moment_μB": 0, "highest_filled_orbital": {"eV": -0.26, "percent_on_the_guest": 0}, "lowest_empty_orbital": {"eV": 2.51, "percent_on_the_guest": 22}}, "+2": {"nearest_atoms_Å": {"S": [2.46, 2.47, 2.49, 2.49]}, "guest_off_its_site_Å": 0.05, "largest_move_of_a_host_atom_Å": 0.19, "the_cell's_moment_μB": 1, "moment_on_the_guest_μB": 0.15, "highest_filled_orbital": {"eV": 0.78, "percent_on_the_guest": 20}, "lowest_empty_orbital": {"eV": 2.38, "percent_on_the_guest": 20}}, "+1": {"nearest_atoms_Å": {"S": [2.53, 2.53, 2.59, 2.59]}, "guest_off_its_site_Å": 0.54, "largest_move_of_a_host_atom_Å": 0.45, "the_cell's_moment_μB": 0, "highest_filled_orbital": {"eV": 0.65, "percent_on_the_guest": 20}, "lowest_empty_orbital": {"eV": 3.87, "percent_on_the_guest": 38}}, "0": {"nearest_atoms_Å": {"S": [2.55, 2.58, 2.58, 2.98]}, "guest_off_its_site_Å": 0.82, "largest_move_of_a_host_atom_Å": 0.47, "the_cell's_moment_μB": 1, "moment_on_the_guest_μB": 0.52, "highest_filled_orbital": {"eV": 2.12, "percent_on_the_guest": 44}, "lowest_empty_orbital": {"eV": 3.99, "percent_on_the_guest": 43}}, "-1": {"nearest_atoms_Å": {"S": [2.58, 2.61, 2.63, 3.16], "Zn": [2.75]}, "guest_off_its_site_Å": 0.96, "largest_move_of_a_host_atom_Å": 0.86, "the_cell's_moment_μB": 0, "highest_filled_orbital": {"eV": 2.31, "percent_on_the_guest": 42}, "lowest_empty_orbital": {"eV": 4.5, "percent_on_the_guest": 37}}, "-2": {"nearest_atoms_Å": {"S": [2.62, 2.62, 3.08, 3.09], "Zn": [2.67, 2.7]}, "guest_off_its_site_Å": 1.22, "largest_move_of_a_host_atom_Å": 1.26, "the_cell's_moment_μB": 1, "moment_on_the_guest_μB": 0.53, "highest_filled_orbital": {"eV": 2.5, "percent_on_the_guest": 44}, "lowest_empty_orbital": {"eV": 4.37, "percent_on_the_guest": 42}}}}}, "structure": {"host": {"relaxed_in": "r²SCAN", "relaxed_by": "our DFT code", "cell": {"a": 5.39}, "sites": [["Zn", "4a", 0, 0, 0], ["S", "4c", 0.25, 0.25, 0.25]], "starting_structure": "a measured one from the Crystallography Open Database"}, "defect_in_r²SCAN": {"supercell_vectors_Å": [[-8.085, 0.0, 8.085], [0.0, 8.085, 8.085], [-8.085, 8.085, 0.0]], "the_16_nearest_atoms_from_the_guest_by_charge_Å": {"+3": [["S", -1.34, -1.4, 1.36], ["S", 1.36, -1.4, -1.35], ["S", -1.38, 1.34, -1.39], ["S", 1.39, 1.33, 1.39], ["Zn", -2.79, 2.76, 0.1], ["Zn", 0.11, 2.76, -2.8], ["Zn", -0.1, 2.76, 2.8], ["Zn", 2.8, 2.76, -0.1], ["Zn", -2.78, 0.07, 2.79], ["Zn", -2.77, -2.81, -0.09], ["Zn", -2.79, -0.14, -2.79], ["Zn", 2.79, -0.13, 2.79], ["Zn", 2.8, 0.07, -2.79], ["Zn", 2.78, -2.81, 0.1], ["Zn", -0.09, -2.81, -2.78], ["Zn", 0.11, -2.82, 2.79]], "+2": [["S", -1.43, 1.44, -1.43], ["S", 1.42, 1.46, 1.42], ["S", 1.44, -1.42, -1.47], ["S", -1.47, -1.42, 1.44], ["Zn", 0.05, -2.74, 2.75], ["Zn", 2.75, -2.74, 0.04], ["Zn", 2.74, -0.05, 2.74], ["Zn", -0.07, -2.74, -2.78], ["Zn", -2.78, -2.74, -0.07], ["Zn", -2.77, -0.05, -2.77], ["Zn", -0.09, 2.79, 2.75], ["Zn", 2.75, 2.79, -0.09], ["Zn", -2.79, 0.09, 2.76], ["Zn", 2.76, 0.09, -2.79], ["Zn", -2.78, 2.79, 0.06], ["Zn", 0.06, 2.79, -2.78]], "+1": [["S", 1.36, 1.72, 1.35], ["S", -1.45, 1.56, -1.45], ["S", 1.49, -1.29, -1.73], ["S", -1.73, -1.29, 1.48], ["Zn", -0.13, -2.53, 2.66], ["Zn", 2.66, -2.54, -0.13], ["Zn", 2.64, 0.19, 2.63], ["Zn", -0.11, -2.54, -2.88], ["Zn", -2.88, -2.54, -0.11], ["Zn", 2.69, 0.29, -2.91], ["Zn", -2.91, 0.28, 2.69], ["Zn", -2.8, 0.16, -2.81], ["Zn", -0.16, 2.97, 2.64], ["Zn", 2.64, 2.97, -0.17], ["Zn", -2.81, 2.92, -0.04], ["Zn", -0.04, 2.92, -2.81]], "0": [["S", 1.09, 2.08, 1.09], ["S", 1.27, -0.98, -2.04], ["S", -2.05, -0.98, 1.27], ["S", -1.66, 1.88, -1.66], ["Zn", -0.39, -2.17, 2.39], ["Zn", 2.39, -2.18, -0.39], ["Zn", 2.35, 0.56, 2.36], ["S", 0.95, -3.45, 0.95], ["Zn", -0.38, -2.16, -3.15], ["Zn", -3.16, -2.16, -0.38], ["S", 3.67, -0.77, 0.96], ["S", 0.95, -0.77, 3.68], ["Zn", 2.39, 0.66, -3.18], ["Zn", -3.19, 0.66, 2.4], ["Zn", -0.44, 3.31, 2.34], ["Zn", 2.33, 3.32, -0.43]], "-1": [["S", 1.92, -0.68, -1.62], ["S", -1.51, -0.78, 1.99], ["S", -0.97, 2.12, -1.22], ["Zn", -2.15, -1.65, -0.15], ["S", 1.75, 2.33, 1.34], ["Zn", 0.36, -1.92, -2.76], ["Zn", 0.3, -1.83, 2.87], ["Zn", 3.09, -1.85, -0.01], ["Zn", -2.34, 0.87, -2.64], ["S", -0.97, -3.27, -1.39], ["S", 1.62, -3.11, 1.36], ["Zn", -2.47, 1.02, 2.93], ["S", -3.75, -0.46, -1.35], ["Zn", 2.99, 0.95, 2.64], ["S", -1.0, -0.5, -4.01], ["Zn", 3.08, 0.96, -2.68]]}}}, "notes": {"on all the methods": ["Charges from +3 to −2 were calculated, in a supercell of 54 atoms whose images lie 11.4 Å apart. There, at one mean-value k-point, away from Γ, VASP relaxed 91 defect structures with PBEsol, and then, with r²SCAN, the best at each charge that the defect held. A relaxation stops, often at its first step in the second functional, once it is predicted to gain under 4 meV more in the first or 8 meV in the second (16 after its first step), and that gain is counted. One that runs out of steps may have up to 50 meV left. The size correction (after Kumagai and Oba) uses a static permittivity of 8.5. Of the structures in PBEsol, 48 began from random distortions, at charges of +3, +2, +1, 0, −1 and −2. Where PBEsol left other forms near the best there, the lowest few were relaxed in r²SCAN too. Last, eight in PBEsol began from the best structure of a nearby charge. That stage found no clearly lower state that is counted.", "Only the nearest neighbours are listed, so longer bonds may be left out.", "Every value leaves out spin–orbit coupling, which in r²SCAN narrows the host's gap by 0.02 eV (1%).", "The host was relaxed with its symmetry kept. On a coarser k-mesh that both codes took, VASP's gap with the supercell's PAW files differs from our DFT code's in HSE06 by −0.023 eV (−0.7%), and in DD-RSH-CAM by −0.018 eV (−0.4%).", "DD-RSH-CAM's share of exact exchange comes from the electronic permittivity in r²SCAN, and wasn't made self-consistent. Fitted to the screening in the random-phase approximation on r²SCAN's bands, its inverse range is 1.30 Å⁻¹.", "The search can still miss a lower structure. In 91 settled defects of a random sample, twelve further random starting structures at each charge that they held lowered the least energy at some Fermi level by over 0.1 eV in 11, in r²SCAN's first supercell. The median of those falls was 0.4 eV (17% of the gap), and the largest 1.9 eV. Counting unstable charges too, 27 of 424 states fell by over 0.1 eV. This record's values include no such further random structures.", "To scale any error here, 0.1 eV is 3% of this crystal's gap in HSE06. The tests and other runs of ours that the methods' notes cite mostly used earlier builds of the programs."], "on r²SCAN": ["Aligned by the mean electrostatic potential, HSE06's valence-band top lies 0.45 eV below r²SCAN's, and its conduction-band bottom 0.22 eV above r²SCAN's, whose gap is 2.70 eV with the supercell's settings. Unless it is said below, a deep level stays put while those edges move, so its depth changes by that edge's shift.", "With r²SCAN, VASP also relaxed the states that are stable or nearly so in a larger supercell, of 128 atoms whose images lie 15.2 Å apart, and corrected them likewise. That changed their energies by +0.01 eV at +3, +0.01 eV at +2, +0.01 eV at +1, −0.04 eV at 0, −0.04 eV at −1 and +0.08 eV at −2. The results include those changes, while the structures and the relaxation that follows a capture are the first cell's. Any other charge takes the change of the nearest one that was repeated. Counting from the valence-band top, the first cell alone gave (+3/+2) at 0.10 eV; (+2/+1) at 0.54 eV; (+1/0) at 2.25 eV; (0/−1) at 2.97 eV.", "At a charge of +3, it has 4 S at 2.37 Å, where Zn had 4 S at 2.33 Å. At a charge of +2, with one unpaired electron and 90% of the atoms' spin on four S and one Sb, it has 4 S at 2.50 Å, where Zn had 4 S at 2.33 Å. At a charge of +1, it has 4 S at 2.57 to 2.62 Å, where Zn had 4 S at 2.33 Å, and lies 0.3 Å off the site. At a charge of 0, with one unpaired electron and 55% of the atoms' spin on one Sb, it has 4 S at 2.58 to 3.01 Å, where Zn had 4 S at 2.33 Å, and lies 0.8 Å off the site. At a charge of −1, it has 3 S at 2.60 to 2.63 Å and 1 Zn at 2.71 Å, where Zn had 4 S at 2.33 Å (of which 1 S is now 3.21 Å away), and lies 0.9 Å off the site, and one S atom has moved 0.9 Å away from the defect's site.", "At a charge of 0 the defect can capture a hole from the valence-band top, which frees 2.20 eV. The atoms then move, by 6.0 amu^½ Å in mass-weighted distance, and give 0.61 eV to phonons, so the emission peaks at 1.60 eV. Of that relaxation, 0.12 eV is the correction for the cell's size, mostly for the ions' polarisation beyond it. The motion and its forces are only those within the cell. By the forces that set off that motion, the phonons' mean energy is 23 meV, and so the Huang–Rhys factor is 26. That makes the band 0.28 eV wide at half its height in the cold, and 0.43 eV at 300 K. The two states' parabolas cross 1.1 eV up, which is the classical barrier to capture without light. Any error in HSE06's gap passes into these energies. Stiff modes rule the phonons' mean energy, so the Huang–Rhys factor is a lower bound. In our tests of an earlier version of this method in GaN, emission peaks were 0.15 to 0.9 eV too low, or 4 to 26% of its gap.", "That near the valence-band top, and at so high a charge, (+3/+2) may not lie in the gap at all, given the error of the correction for the cell's size. The search stops at a charge of −2, though the defect may have room for more electrons. So a level may be missing, and the formation energy too high where the Fermi level is high. Runs beyond it were made, but some didn't settle or moved atoms too far out for this cell.", "With the Fermi level less than 0.12 eV above the valence-band top its energy is below zero, so it would form until it had pushed the Fermi level back.", "The size correction reaches 2.5 eV in the first supercell, so the energy at a charge of +3 is less sure. The level (+3/+2) lies inside r²SCAN's own valence band, and would leave the gap if it moved with that edge to HSE06's. HSE06 often makes so wide a gap too narrow, by a few tenths of an eV or, in the widest, by over 2 eV, so levels may lie further from one edge or both than is given, and one just inside the true gap may be missed. The edges' error also passes into the formation energies of charged states, and of those with a shallow or localised carrier.", "The chemical potentials rest on energies at 0 K in r²SCAN, by our DFT code, of the elements, the host and any competing phases, each relaxed within its symmetry and searched for lower magnetic states in small cells. Those phases were picked from lists of known and predicted crystals by earlier calculations and learned potentials' estimates, so one may have been missed. Unmeasured cells that seem to be only the host with a little of the guest weren't counted."], "on HSE06": ["Our DFT code then relaxed the perfect cell and eight of the defect's structures in HSE06, on the same lattice. The perfect cell's atoms hardly moved. The valence-band top is the perfect cell's highest level, moved by HSE06's step from its k-point to the true top, and the gap of 3.4 eV is HSE06's by our DFT code.", "At each structure's end our DFT code searched for a lower electronic state, with the net spin free. The atoms were held in that search, so it can miss a state that is lower only once they have moved. For the states that count it found none more than 0.03 eV lower.", "At a charge of +1 the defect was also relaxed from the structure and spin that it has in DD-RSH-CAM, which gave no clearly lower state that it holds tightly.", "With r²SCAN, VASP also relaxed the states that are stable or nearly so in a larger supercell, of 128 atoms whose images lie 15.2 Å apart, and corrected them likewise. That changed their energies by +0.01 eV at +3, +0.01 eV at +2, +0.01 eV at +1, −0.04 eV at 0, −0.04 eV at −1 and +0.08 eV at −2. HSE06 wasn't run in that cell, and its energies at those charges are given the same changes. Any other charge takes the change of the nearest one that was repeated.", "As the Fermi level rises through the gap, the defect's charge goes from +3 to +2, then +1, then 0, then −1. (+3/+2) lies 0.22 eV above the valence-band top and 3.16 eV below the conduction-band bottom. (+2/+1) lies 0.55 eV above the valence-band top and 2.83 eV below the conduction-band bottom. (+1/0) lies 2.24 eV above the valence-band top and 1.14 eV below the conduction-band bottom. (0/−1) lies 2.94 eV above the valence-band top and 0.44 eV below the conduction-band bottom.", "Counting from the valence-band top, the study from r²SCAN's energies, in the same gap, has (+3/+2) at 0.10 eV; (+2/+1) at 0.54 eV; (+1/0) at 2.20 eV; (0/−1) at 2.97 eV.", "At a charge of +3, it has 4 S at 2.37 Å, where Zn had 4 S at 2.33 Å. At a charge of +2, with one unpaired electron and 84% of the atoms' spin on four S and one Sb, it has 4 S at 2.47 to 2.50 Å, where Zn had 4 S at 2.33 Å. At a charge of +1, it has 4 S at 2.53 to 2.61 Å, where Zn had 4 S at 2.33 Å, and lies 0.3 Å off the site. At a charge of 0, with one unpaired electron and 52% of the atoms' spin on one Sb, it has 4 S at 2.56 to 3.01 Å, where Zn had 4 S at 2.33 Å, and lies 0.8 Å off the site. At a charge of −1, it has 3 S at 2.59 to 2.63 Å and 1 Zn at 2.73 Å, where Zn had 4 S at 2.33 Å (of which 1 S is now 3.18 Å away), and lies 0.9 Å off the site, and one S atom has moved 0.9 Å away from the defect's site.", "The defect's own relaxation in HSE06 gained 0.00 eV at +3, 0.00 eV at +2, 0.03 eV at +1, 0.01 eV at 0, 0.01 eV at −1 and 0.02 eV at −2.", "At a charge of 0 the defect can capture a hole from the valence-band top, which frees 2.24 eV. The atoms then move, by 5.4 amu^½ Å in mass-weighted distance, and give 0.65 eV to phonons, so the emission peaks at 1.59 eV. Of that relaxation, 0.12 eV is the correction for the cell's size, mostly for the ions' polarisation beyond it. The motion and its forces are only those within the cell. By the forces that set off that motion, the phonons' mean energy is 24 meV, and so the Huang–Rhys factor is 27. That makes the band 0.29 eV wide at half its height in the cold, and 0.45 eV at 300 K. The two states' parabolas cross 0.98 eV up, which is the classical barrier to capture without light. Any error in HSE06's gap passes into these energies. Stiff modes rule the phonons' mean energy, so the Huang–Rhys factor is a lower bound. This hybrid's light, as it's calculated here, wasn't checked against measurement.", "That near the valence-band top, and at so high a charge, (+3/+2) may not lie in the gap at all, given the error of the correction for the cell's size. The search stops at a charge of −2, though the defect may have room for more electrons. So a level may be missing where the Fermi level is high. Runs beyond it were made, but some didn't settle or moved atoms too far out for this cell.", "HSE06 often makes so wide a gap too narrow, by a few tenths of an eV or, in the widest, by over 2 eV, so levels may lie further from one edge or both than is given, and one just inside the true gap may be missed."], "on DD-RSH-CAM": ["Our DFT code then relaxed the perfect cell and eight of the defect's structures in DD-RSH-CAM, on the same lattice. The perfect cell's atoms hardly moved. The valence-band top is the perfect cell's highest level, moved by DD-RSH-CAM's step from its k-point to the true top, and the gap of 4.1 eV is DD-RSH-CAM's by our DFT code. DD-RSH-CAM's share of exact exchange falls from 100% at short range to 18% at long range, which is the inverse of the crystal's electronic permittivity, and is half way between at 0.4 Å.", "At each structure's end our DFT code searched for a lower electronic state, with the net spin free. The atoms were held in that search, so it can miss a state that is lower only once they have moved. For the states that count it found none more than 0.03 eV lower.", "At a charge of +1 the defect was also relaxed from the structure and spin that it has in HSE06, which gave no clearly lower state that it holds tightly.", "With r²SCAN, VASP also relaxed the states that are stable or nearly so in a larger supercell, of 128 atoms whose images lie 15.2 Å apart, and corrected them likewise. That changed their energies by +0.01 eV at +3, +0.01 eV at +2, +0.01 eV at +1, −0.04 eV at 0, −0.04 eV at −1 and +0.08 eV at −2. DD-RSH-CAM wasn't run in that cell, and its energies at those charges are given the same changes. Any other charge takes the change of the nearest one that was repeated.", "As the Fermi level rises through the gap, the defect's charge goes from +3 to +2, then +1, then 0, then −1, then −2. (+3/+2) lies 0.70 eV above the valence-band top and 3.39 eV below the conduction-band bottom. (+2/+1) lies 0.97 eV above the valence-band top and 3.12 eV below the conduction-band bottom. (+1/0) lies 2.71 eV above the valence-band top and 1.39 eV below the conduction-band bottom. (0/−1) lies 3.37 eV above the valence-band top and 0.73 eV below the conduction-band bottom. (−1/−2) lies 4.09 eV above the valence-band top and 0.00 eV below the conduction-band bottom.", "Counting from the valence-band top, the study from r²SCAN's energies, in HSE06's gap of 3.4 eV, has (+3/+2) at 0.10 eV; (+2/+1) at 0.54 eV; (+1/0) at 2.20 eV; (0/−1) at 2.97 eV. That puts (+3/+2) 3.28 eV, (+2/+1) 2.83 eV, (+1/0) 1.18 eV and (0/−1) 0.40 eV below HSE06's conduction-band bottom.", "At a charge of +3, it has 4 S at 2.36 Å, where Zn had 4 S at 2.33 Å. At a charge of +2, with one unpaired electron and 85% of the atoms' spin on four S and one Sb, it has 4 S at 2.46 to 2.49 Å, where Zn had 4 S at 2.33 Å. At a charge of +1, it has 4 S at 2.53 to 2.59 Å, where Zn had 4 S at 2.33 Å, and lies 0.5 Å off the site. At a charge of 0, with one unpaired electron and 51% of the atoms' spin on one Sb, it has 4 S at 2.55 to 2.98 Å, where Zn had 4 S at 2.33 Å, and lies 0.8 Å off the site. At a charge of −1, it has 3 S at 2.58 to 2.63 Å and 1 Zn at 2.75 Å, where Zn had 4 S at 2.33 Å (of which 1 S is now 3.16 Å away), and lies 1.0 Å off the site, and one S atom has moved 0.9 Å away from the defect's site.", "The defect's own relaxation in DD-RSH-CAM gained 0.01 eV at +3, 0.02 eV at +2, 0.10 eV at +1, 0.02 eV at 0, 0.04 eV at −1 and 0.04 eV at −2.", "At a charge of 0 the defect can capture a hole from the valence-band top, which frees 2.71 eV. The atoms then move, by 4.0 amu^½ Å in mass-weighted distance, and give 0.67 eV to phonons, so the emission peaks at 2.04 eV. Of that relaxation, 0.12 eV is the correction for the cell's size, mostly for the ions' polarisation beyond it. The motion and its forces are only those within the cell. By the forces that set off that motion, the phonons' mean energy is 25 meV, and so the Huang–Rhys factor is 27. That makes the band 0.30 eV wide at half its height in the cold, and 0.45 eV at 300 K. The two states' parabolas cross 1.6 eV up, which is the classical barrier to capture without light. Any error in DD-RSH-CAM's gap passes into these energies. Stiff modes rule the phonons' mean energy, so the Huang–Rhys factor is a lower bound. This hybrid's light, as it's calculated here, wasn't checked against measurement.", "That near the conduction-band bottom, and at so high a charge, (−1/−2) may not lie in the gap at all, given the error of the correction for the cell's size. The search stops at a charge of −2, though the defect may have room for more electrons. So a level may be missing where the Fermi level is high. Runs beyond it were made, but some didn't settle or moved atoms too far out for this cell."]}, "run_times": ["HSE06 single point, with a search for lower states, in our DFT code, 2 runs (54 atoms): 116 to 129 s each on 8 vCPUs (AMD EPYC, Intel Xeon).", "HSE06 relaxation, with a search for lower states, in our DFT code, 9 runs (54 atoms): 53 to 911 s each on 8 vCPUs (AMD EPYC, Intel Xeon).", "HSE06 band edges of the host in our DFT code (2 atoms): 4 s on 16 vCPUs (AMD EPYC).", "DD-RSH-CAM single point, with a search for lower states, in our DFT code, 2 runs (54 atoms): 83 to 165 s each on 8 vCPUs (AMD EPYC).", "DD-RSH-CAM relaxation, with a search for lower states, in our DFT code, 9 runs (54 atoms): 70 to 1,693 s each on 8 vCPUs (AMD EPYC, Intel Xeon).", "DD-RSH-CAM band edges of the host in our DFT code (2 atoms): 7 s on 16 vCPUs (AMD EPYC).", "HSE06 single point of a reference in our DFT code, 2 runs (2 atoms): 15 to 18 s each on 8 vCPUs (AMD EPYC).", "r²SCAN single point, with a search for lower states, in our DFT code, 6 runs (54 atoms): 28 to 119 s each on 8 vCPUs (AMD EPYC, Intel Xeon).", "r²SCAN single point of a reference in our DFT code, 2 runs (2 atoms): 3 to 6 s each on 8 vCPUs (AMD EPYC, Intel Xeon).", "G₀W₀ of the host in our DFT code (2 atoms): 7 s on 16 vCPUs (AMD EPYC).", "G₀W₀ of a doped supercell in our DFT code, 3 runs (54 atoms): 48 to 140 s each on 16 vCPUs (AMD EPYC)."]}